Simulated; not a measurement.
{"material": "amorphous SiO₂/largely crystalline HfO₂ with an oxide layer of 75% Ga and 25% Te", "family": "dipole layers between amorphous silica and largely crystalline hafnia", "design": {"dopant": "Te", "codopant": "Ga", "share": 75}, "added_cations_1e14_per_cm2": {"Ga": 5.44, "Te": 1.81}, "method": "Learned potentials made this structure. NEP89 quenched the two films, and PET-MAD relaxed them, and then, with every mass set to 25 u, melted the middle of the stack at 5000 K, held it at 3200 K for 4.5 ps, cooled it to 1400 K in 9 ps and then to 100 K, and relaxed it. r²SCAN at 500 eV (PAW, Γ point, dipole correction) then relaxed it for up to 12 steps, towards 0.12 eV/Å. Atoms tagged 0 stayed where the potentials put them, and those tagged 2 moved as one body. The undoped stacks' and crystalline oxides' values were calculated beforehand in the DFT code, with the same PAW files. A threshold shift is the vacuum step of a blank, which is the same stack with a layer of HfO₂, less this stack's.", "check_against_measurements": "This method missed its check: for six elements, differences between mean shifts were 0.32 V off, where 0.25 was allowed and predicting no change gives 0.44. That supports a large change's direction, and not its size. The other quantities are unchecked. No measured shift was compared for Ga. No measured shift was compared for Te.", "limits": "There is no silicon channel, gate metal or fixed charge, and the layer was put at the interface by hand. The potentials have no explicit long-range electrostatics. PET-MAD's energies favour large dipoles more than r²SCAN's do, so it probably exaggerates differences between layers. The slab's free faces can set its gap. The melt's height is fixed by an assumed volume for each oxide, which the added thickness mostly repeats.", "note": "This is one small glass. Its step scatters from glass to glass by 0.6 to 1.2 V, depending on the layer, so only the mean of many is a prediction. A state's shares are as the DFT code divides it among the atoms, and another division would give other shares.", "zero_of_the_shifts": "The blank only adds HfO₂ to HfO₂, which should shift nothing, yet its vacuum step lies 0.26 ± 0.05 V from that of the stack with no layer, for an unknown cause. So the zero of these shifts is unsure by about that much, and those from the blank were mostly more negative than the measured ones. This layer's mean shift is negative from the blank and positive from the stack with no layer, so the calculation doesn't show which way it moves a threshold.", "threshold_shift_of_all_cells_V": {"mean": -0.071, "standard_error": 0.067, "cells": 128, "mean_from_the_stack_with_no_layer": 0.193}, "r2SCAN": {"vacuum_step_hafnia_less_silica_eV": -0.911, "slab_gap_eV": 3.929, "highest_filled_state_shares": {"Si": 0.0, "O": 0.94, "Hf": 0.06, "Te": 0.0, "Ga": 0.0}, "lowest_empty_state_shares": {"Si": 0.03, "O": 0.46, "Hf": 0.01, "Te": 0.47, "Ga": 0.03}, "threshold_shift_V": -1.491, "largest_force_left_eV_per_angstrom": 0.087, "dopants": {"Ga": {"effective_coordination_number": 4.13, "oxygen_bond_angstrom": 1.874, "share_of_its_oxygens_on_Si": 0.42, "share_of_its_oxygens_on_Hf": 0.5}, "Te": {"effective_coordination_number": 2.77, "oxygen_bond_angstrom": 1.88, "share_of_its_oxygens_on_Si": 0.57, "share_of_its_oxygens_on_Hf": 0.14}}, "Si_O_Si_bridges": 40, "oxygens_on_one_Si": 16, "O_O_bonds": 0}, "structure_from_the_learned_potentials": {"cell_angstrom": [10.5, 10.5, 29.0], "elements": "Si O O O O O Si Si Si O O Si O O O O Si O Si O O Si Si O O O Si O O Si O O Si Si O Si O Si O O Si Si Si O O O O O Si O O O O O O O O O Si O O O Si O Si O Si O O O Si O Hf Hf Hf O O O O O O O O O O O O Hf Hf Hf O O Hf Hf Hf O Hf Hf O Hf Hf O O O O O Hf O O O Hf Hf O Hf O O O Hf O Hf O O O O O O O O Hf O O O O O O Hf Hf Hf O Hf O O O O Te Ga Ga Ga O O O Te O Ga O O O O Ga O Ga O O O O", "tags": "111000101110100101011000000101000111100011001001010100101011011010010101222211222112211111121122212121211122111121112212211112222212212122211122111111111111111111111", "positions_angstrom": [[9.233, 5.356, 11.412], [9.209, 5.198, 9.809], [4.064, 10.097, 9.602], [1.648, 9.165, 5.639], [3.771, 7.743, 5.261], [7.476, 1.032, 5.902], [1.247, 0.474, 11.345], [8.667, 5.42, 8.315], [7.175, 6.586, 13.15], [1.213, 7.575, 14.837], [6.81, 3.528, 10.846], [5.131, 8.196, 6.048], [6.659, 0.837, 15.666], [7.151, 5.95, 8.196], [3.136, 3.356, 7.205], [6.572, 8.021, 12.83], [9.757, 3.975, 6.293], [8.357, 6.746, 14.229], [4.71, 3.02, 7.177], [4.191, 3.373, 11.059], [2.079, 3.99, 9.557], [0.182, 9.459, 6.255], [2.316, 7.725, 5.958], [6.136, 0.165, 7.924], [9.752, 8.157, 5.918], [8.655, 4.036, 7.482], [6.038, 0.501, 6.365], [1.899, 9.507, 11.07], [9.465, 2.635, 5.488], [2.583, 3.155, 10.906], [4.958, 1.707, 6.239], [1.26, 6.576, 5.538], [10.224, 6.617, 6.103], [3.38, 9.04, 10.66], [2.686, 9.772, 19.633], [5.457, 2.792, 10.28], [4.152, 10.312, 15.19], [5.891, 5.716, 7.207], [1.317, 1.88, 8.506], [0.708, 3.971, 7.01], [5.655, 10.426, 9.498], [6.039, 4.88, 15.217], [0.189, 0.71, 8.665], [9.818, 6.382, 7.674], [5.937, 10.481, 13.159], [0.458, 9.828, 7.831], [9.933, 0.17, 5.539], [5.922, 1.246, 10.446], [9.016, 1.282, 6.256], [0.39, 10.124, 15.462], [6.062, 6.858, 6.032], [10.491, 0.521, 10.255], [9.345, 1.273, 7.876], [4.539, 5.926, 8.098], [3.461, 7.593, 9.918], [2.402, 7.455, 7.568], [10.496, 6.068, 12.114], [9.585, 5.311, 5.365], [0.848, 8.716, 16.019], [1.777, 3.624, 12.175], [4.741, 8.423, 7.619], [4.239, 8.922, 12.006], [5.383, 0.623, 14.559], [5.104, 2.772, 8.721], [5.819, 9.234, 12.142], [5.697, 9.625, 5.542], [1.774, 3.389, 8.075], [9.285, 3.808, 12.005], [5.662, 4.224, 6.607], [6.084, 5.541, 13.723], [3.788, 7.325, 8.375], [6.384, 9.386, 10.565], [4.424, 4.516, 23.299], [7.924, 9.768, 23.317], [6.174, 1.852, 22.202], [7.924, 0.736, 21.925], [2.808, 7.298, 20.163], [4.224, 7.637, 15.215], [6.176, 8.474, 23.686], [4.425, 3.263, 21.714], [7.928, 8.518, 21.732], [9.913, 4.53, 19.481], [2.112, 8.839, 17.015], [6.172, 5.663, 23.732], [6.171, 0.417, 23.738], [1.988, 2.358, 15.431], [8.005, 10.306, 18.044], [0.475, 3.484, 16.33], [6.115, 6.377, 18.217], [1.111, 8.629, 19.626], [4.935, 9.837, 17.75], [4.424, 0.736, 21.917], [9.964, 6.418, 15.193], [9.46, 6.259, 18.445], [4.424, 9.77, 23.314], [0.924, 0.737, 21.918], [0.924, 4.517, 23.304], [8.095, 3.395, 19.605], [4.426, 8.515, 21.73], [6.27, 0.87, 18.097], [7.923, 4.516, 23.302], [1.785, 4.25, 17.694], [2.674, 0.42, 23.735], [7.77, 1.869, 13.167], [4.26, 7.4, 18.064], [7.863, 7.551, 18.111], [2.676, 7.106, 22.211], [9.671, 3.224, 23.677], [9.557, 7.443, 20.12], [2.645, 2.019, 20.017], [4.24, 3.163, 19.507], [1.02, 3.224, 19.546], [9.677, 8.476, 23.688], [7.963, 8.904, 19.579], [4.705, 4.913, 18.631], [7.966, 2.256, 17.998], [7.925, 5.991, 21.919], [9.673, 1.854, 22.206], [4.404, 4.505, 15.488], [9.676, 7.107, 22.212], [2.676, 5.664, 23.732], [9.676, 5.115, 16.704], [9.669, 2.035, 20.105], [6.142, 7.49, 20.043], [6.123, 2.333, 19.878], [2.675, 3.224, 23.67], [0.92, 3.264, 21.72], [9.675, 0.419, 23.739], [2.674, 1.853, 22.2], [7.924, 3.264, 21.717], [4.557, 2.254, 17.588], [9.674, 5.664, 23.732], [0.926, 5.989, 21.918], [2.609, 4.528, 20.044], [0.925, 8.514, 21.73], [2.798, 5.927, 18.667], [0.924, 9.771, 23.313], [6.175, 7.106, 22.21], [6.173, 3.222, 23.671], [4.464, 8.886, 19.599], [7.561, 5.142, 18.906], [10.023, 9.847, 19.347], [4.426, 5.989, 21.913], [2.674, 8.476, 23.684], [3.023, 6.236, 15.227], [9.483, 0.936, 18.458], [3.898, 9.04, 16.455], [3.858, 2.632, 15.834], [0.967, 6.834, 18.504], [10.056, 7.869, 16.624], [0.676, 0.756, 12.802], [8.23, 2.327, 11.464], [6.35, 6.016, 16.311], [7.881, 2.14, 15.025], [7.842, 6.061, 11.777], [2.367, 1.547, 10.879], [9.749, 2.194, 15.213], [0.316, 2.107, 17.858], [0.741, 1.135, 14.564], [4.79, 2.112, 14.358], [1.346, 5.15, 12.921], [6.204, 10.108, 19.814], [7.102, 3.712, 15.391], [2.941, 5.975, 13.388], [0.679, 4.85, 14.662]]}, "structure_after_r2SCAN": {"cell_angstrom": [10.5, 10.5, 29.0], "elements": "Si O O O O O Si Si Si O O Si O O O O Si O Si O O Si Si O O O Si O O Si O O Si Si O Si O Si O O Si Si Si O O O O O Si O O O O O O O O O Si O O O Si O Si O Si O O O Si O Hf Hf Hf O O O O O O O O O O O O Hf Hf Hf O O Hf Hf Hf O Hf Hf O Hf Hf O O O O O Hf O O O Hf Hf O Hf O O O Hf O Hf O O O O O O O O Hf O O O O O O Hf Hf Hf O Hf O O O O Te Ga Ga Ga O O O Te O Ga O O O O Ga O Ga O O O O", "tags": "111000101110100101011000000101000111100011001001010100101011011010010101222211222112211111121122212121211122111121112212211112222212212122211122111111111111111111111", "positions_angstrom": [[9.255, 5.512, 11.351], [9.234, 5.145, 9.785], [4.046, 10.178, 9.56], [1.648, 9.165, 5.639], [3.771, 7.743, 5.261], [7.476, 1.032, 5.902], [1.211, 0.521, 11.324], [8.667, 5.42, 8.315], [7.205, 6.689, 13.018], [1.298, 7.845, 14.672], [6.801, 3.605, 10.819], [5.131, 8.196, 6.048], [6.674, 1.017, 15.618], [7.151, 5.95, 8.196], [3.136, 3.356, 7.205], [6.462, 8.069, 12.814], [9.757, 3.975, 6.293], [8.421, 6.883, 14.052], [4.71, 3.02, 7.177], [4.189, 3.394, 11.053], [2.083, 4.017, 9.539], [0.182, 9.459, 6.255], [2.316, 7.725, 5.958], [6.136, 0.165, 7.924], [9.752, 8.157, 5.918], [8.655, 4.036, 7.482], [6.038, 0.501, 6.365], [1.866, 9.559, 11.025], [9.465, 2.635, 5.488], [2.581, 3.196, 10.897], [4.958, 1.707, 6.239], [1.26, 6.576, 5.538], [10.224, 6.617, 6.103], [3.364, 9.127, 10.627], [2.804, 10.006, 19.47], [5.463, 2.825, 10.279], [4.169, 10.53, 15.106], [5.891, 5.716, 7.207], [1.317, 1.88, 8.506], [0.708, 3.971, 7.01], [5.648, 10.474, 9.493], [6.048, 5.042, 15.1], [0.189, 0.71, 8.665], [9.818, 6.382, 7.674], [6.021, 10.573, 13.128], [0.458, 9.828, 7.831], [9.933, 0.17, 5.539], [5.942, 1.286, 10.445], [9.016, 1.282, 6.256], [0.437, 10.372, 15.43], [6.062, 6.858, 6.032], [10.455, 0.547, 10.244], [9.345, 1.273, 7.876], [4.539, 5.926, 8.098], [3.478, 7.661, 9.914], [2.402, 7.455, 7.568], [10.556, 6.242, 11.945], [9.585, 5.311, 5.365], [0.917, 8.94, 15.898], [1.758, 3.725, 12.135], [4.741, 8.423, 7.619], [4.199, 9.112, 11.993], [5.429, 0.798, 14.476], [5.104, 2.772, 8.721], [5.795, 9.327, 12.128], [5.697, 9.625, 5.542], [1.774, 3.389, 8.075], [9.213, 4.042, 12.112], [5.662, 4.224, 6.607], [6.216, 5.532, 13.549], [3.788, 7.325, 8.375], [6.352, 9.416, 10.545], [4.542, 4.753, 23.093], [8.042, 10.005, 23.111], [6.292, 2.088, 21.996], [8.042, 0.973, 21.719], [2.938, 7.528, 19.946], [4.244, 7.888, 14.98], [6.294, 8.711, 23.48], [4.543, 3.5, 21.508], [8.046, 8.754, 21.526], [10.007, 4.739, 19.284], [2.169, 9.029, 16.91], [6.29, 5.9, 23.526], [6.289, 0.654, 23.532], [2.04, 2.581, 15.241], [8.101, 10.532, 17.882], [0.558, 3.73, 16.162], [6.22, 6.602, 18.008], [1.242, 8.857, 19.405], [5.028, 10.075, 17.591], [4.542, 0.972, 21.711], [10.041, 6.652, 15.016], [9.554, 6.472, 18.276], [4.542, 10.007, 23.108], [1.042, 0.974, 21.712], [1.042, 4.754, 23.098], [8.196, 3.606, 19.387], [4.544, 8.752, 21.524], [6.354, 1.085, 17.923], [8.04, 4.752, 23.096], [1.879, 4.476, 17.5], [2.792, 0.657, 23.529], [7.644, 2.154, 13.218], [4.356, 7.653, 17.814], [7.958, 7.771, 17.909], [2.794, 7.343, 22.005], [9.788, 3.461, 23.472], [9.66, 7.679, 19.915], [2.756, 2.259, 19.817], [4.348, 3.403, 19.312], [1.127, 3.443, 19.352], [9.795, 8.713, 23.482], [8.062, 9.12, 19.382], [4.814, 5.16, 18.454], [8.101, 2.476, 17.755], [8.043, 6.228, 21.713], [9.791, 2.091, 22.0], [4.405, 4.708, 15.31], [9.794, 7.344, 22.006], [2.794, 5.901, 23.526], [9.75, 5.352, 16.504], [9.776, 2.251, 19.896], [6.241, 7.71, 19.831], [6.247, 2.57, 19.662], [2.793, 3.461, 23.464], [1.037, 3.501, 21.514], [9.793, 0.656, 23.533], [2.792, 2.09, 21.994], [8.041, 3.501, 21.511], [4.622, 2.486, 17.411], [9.792, 5.901, 23.526], [1.044, 6.226, 21.712], [2.716, 4.758, 19.842], [1.042, 8.751, 21.524], [2.9, 6.148, 18.467], [1.042, 10.008, 23.107], [6.293, 7.343, 22.004], [6.291, 3.459, 23.465], [4.574, 9.116, 19.422], [7.657, 5.352, 18.687], [10.157, 10.068, 19.118], [4.543, 6.226, 21.708], [2.792, 8.713, 23.478], [3.06, 6.494, 15.012], [9.596, 1.152, 18.25], [3.983, 9.2, 16.345], [3.91, 2.831, 15.661], [1.062, 7.022, 18.327], [10.126, 8.075, 16.457], [0.606, 0.848, 12.756], [8.238, 2.522, 11.554], [6.335, 6.284, 16.079], [7.908, 2.359, 15.082], [7.88, 6.299, 11.598], [2.341, 1.595, 10.885], [9.781, 2.436, 15.094], [0.432, 2.332, 17.666], [0.768, 1.351, 14.482], [4.858, 2.283, 14.203], [1.42, 5.338, 12.748], [6.309, 10.335, 19.649], [7.045, 3.871, 15.488], [2.991, 6.208, 13.18], [0.784, 5.107, 14.5]]}, "run_times": ["melt and quench of 2 cells with the learned potential PET-MAD, 64 runs (165 atoms): 2,039 to 6,008 s each on 4 vCPUs (AMD EPYC, Intel Xeon).", "r²SCAN relaxation, 128 runs (165 atoms): 120 to 684 s each on 16 vCPUs (AMD EPYC, Intel Xeon).", "HSE06 single point, 4 runs (165 atoms): 611 to 783 s each on 16 vCPUs (AMD EPYC)."]}